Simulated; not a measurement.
{"fragment": "CH3", "formula": "CH3", "covered_by": "(MeCp)*, 3 in the cell, or 1.9 a nm²", "abbreviations": {"MeCp": "methylcyclopentadienyl, C6H7"}, "face": "Ru(0001)", "about": "Part of a network of reactions for the thermal atomic layer deposition of Ru on itself. The slab was cut from the crystal at rev-vdW-DF2's lattice (a = 2.711, c = 4.276 Å), and is 6.4 Å thick, with its lowest 50% of atoms held. In rev-vdW-DF2's tests of this slab with Cl, CO and an adatom, a finer k-mesh than the energies' moved an energy of adsorption by up to 0.01 eV (0.5%), a wider cell (where the site was the same) by 0.01 eV (0.6%), and more held layers by 0.07 eV (3.3%), where the percentages are of those energies' mean size.", "method": "Plane-wave PAW DFT in our DFT code. rev-vdW-DF2 made the structures and vibrations, from starts that learned potentials proposed, and r²SCAN+rVV10, optB88-vdW and RPBE are single points on those structures. optB88-vdW is close kin to rev-vdW-DF2, so their agreement shows little. RPBE has no dispersion, so it binds large fragments too weakly, to the slab and to each other. A star marks what is adsorbed. Energies are electronic, with no zero-point energy unless they say so. PET-MAD ran with D3 dispersion. The slab is Ru100, with its lowest 50 atoms held, in a cell of 1.59 nm² by 22.5 Å, with a dipole correction. Its k-mesh is 2×2 shifted for structures and 3×3 shifted for energies, which are extrapolated from a Gaussian smearing of 0.2 eV. Each energy had a search for lower electronic states. rev-vdW-DF2's also tested for a magnet, and the other methods have spin only where it found one. In a bond or a structure the slab's atoms are marked (s) and the layer's (l), and z is from the slab's highest atom under the layer alone. Atoms count as bonded within 1.22 times the sum of their covalent radii plus 0.1 Å, and hollows of different stacking aren't told apart. Wavenumbers are with the slab held still, so by the reduced mass the stretch of a bond to one of its atoms is too low, by up to about half where that atom is much the lighter. The layer is held still too, so the stretch of a heavy atom's bond to one of its light atoms can be several times too low. The layer's copies are spectators, and whatever the equation names is added to them. Every structure has that same count, which stay whole on the slab but are arranged anew, and its energy is taken against the layer alone, as its own search arranged it, which needn't be the lowest way. What is added can squeeze the spectators into the rest of a small cell, which can cost more than on a wide face at this coverage. Only a metal atom that is added, bare or in a complex, may bond to spectators, and not if one of its ligands is their like. Any other bond to one counts as another species, and so as another step. Whether such a layer would form, or last at a process's temperature, isn't tested here.", "the_layer_alone_in_rev-vdW-DF2": {"copies_by_their_bonds": {"C to 1 Ru (×5)": 2, "C to 1 Ru (×4); C to 2 Ru": 1}}, "known_errors": ["Against 9 binding energies of H, O and small molecules on Ru, Rh and Ir, derived from measurements, the mean absolute error was 0.33 eV (29% of the mean size) in rev-vdW-DF2, 0.49 (43%) in r²SCAN+rVV10, 0.33 (29%) in optB88-vdW and 0.29 (25%) in RPBE. In rev-vdW-DF2, all of them were too strong. RPBE's error is mostly that of NH₃ and two alkanes, which it binds too weakly or not at all. In rev-vdW-DF2, 7 differences between them of over 0.2 eV (0.61 on average) were 25% off, and 100% had the right sign. So rev-vdW-DF2 missed our pass mark (0.2 eV and 25%, with differences under 50% off and 85% right in sign). Trends between faces are barely tested. No measured case had a halogen, a precursor or a large ligand, or was on Mo or a compound.", "That check is of clean faces. Among spectators only two values were checked, water's binding among O on Ru and CO's barrier to burning among O on Rh (with 0.44 of a layer, against the measured 0.5), and the mean absolute error was 0.18 eV (20% of the mean size) in rev-vdW-DF2, 0.33 (37%) in r²SCAN+rVV10, 0.18 (21%) in optB88-vdW and 0.27 (30%) in RPBE. These are too few for a pass.", "A lower arrangement may exist. A fragment that is no step's reactant has seldom had such a start.", "Of 161 random states and tops on covered faces, a search twice as long from another seed found one lower by over 0.1 eV for 29 (18%), by 1.12 eV at most, and only a higher one for 25. It found one for 1 of the 2 that had none.", "In 14 random cases with no spin in the narrower cells, VASP's r²SCAN+rVV10 gave the saddles' heights over their two ends within 0.008 eV of this program's on average (1.0% of their mean size), and 0.04 eV at worst."], "search": "The learned potential PET-MAD relaxed 73 starts, and then 32 changes to the lowest. Some were set aside, as a spectator broke up (10 starts); it bonded to a spectator (5 starts). Another learned potential relaxed the lowest again. DFT relaxed 4 of the proposed structures.", "reaction": "CH3(g) → CH3*", "its_energy_eV": {"covered": {"rev-vdW-DF2": -2.31, "r²SCAN+rVV10": -2.26, "optB88-vdW": -2.2, "RPBE": -1.55, "range": "0.76 eV, 37% of their mean size (0.11 eV without RPBE)", "signs": "agree"}, "clean": {"rev-vdW-DF2": -2.48, "r²SCAN+rVV10": -2.46, "optB88-vdW": -2.33, "RPBE": -1.78}}, "rise_from_the_clean_face_eV": {"rev-vdW-DF2": 0.18, "r²SCAN+rVV10": 0.21, "optB88-vdW": 0.13, "RPBE": 0.23, "range": "0.10 eV, 53% of their mean size (0.08 eV without RPBE)", "signs": "agree"}, "in_rev-vdW-DF2": {"bonded": "C to 3 Ru", "bonded_on_the_clean_face": "C to 3 Ru", "bonds_to_the_slab_Å": {"C1–Ru(s)": [2.27, 2.28, 2.39]}, "own_bonds_Å": {"C1–H2": 1.12, "C1–H3": 1.11, "C1–H4": 1.12}, "bader_charge_e": -0.33, "bader_charges_e": {"C1": -0.38, "H2": 0.03, "H3": 0.01, "H4": 0.02}, "work_function_eV": {"the_layer_alone": 3.84, "with_it": 3.76}, "wavenumbers_cm-1": "208 245 366 397 449 485 1130 1289 1309 2717 2757 2868", "to_the_nearest_spectators_Å": ["H3–H(l) 2.06", "H3–H(l) 2.14", "H4–H(l) 2.57"], "structure_Å": "C1 0.00 0.00 1.61; H2 0.90 0.50 2.05; H3 -0.89 0.50 2.04; H4 0.01 -1.05 2.02; Ru(s) -0.07 -1.49 -0.11; Ru(s) -1.41 0.83 -0.14; Ru(s) 1.26 0.80 -0.10; H(l) -2.84 0.95 2.52; H(l) -0.70 2.58 2.53; H(l) -0.99 -3.35 2.56"}, "notes": ["Some of the clean face's values are from a cell of another width."], "run_times": ["a search for a fragment's layers with the learned potential PET-MAD (217 atoms): 6,153 s on 16 vCPUs (AMD EPYC).", "anneals by molecular dynamics, and relaxations with a learned potential, and not DFT (139 atoms): 61 s on one shared H100.", "relaxations with a learned potential, and not DFT, 2 runs (139 to 143 atoms): 1 to 2 s each on one shared H100.", "rev-vdW-DF2 relaxation of a slab in our DFT code, 8 runs (139 to 143 atoms): 289 to 1,420 s each on 16 vCPUs (AMD EPYC, Intel Xeon).", "rev-vdW-DF2 single point on a slab in our DFT code, with a search for lower electronic states, 4 runs (139 to 143 atoms): 71 to 1,580 s each on 16 vCPUs (AMD EPYC, Intel Xeon).", "a search for a fragment's poses with the learned potential PET-MAD (104 atoms): 128 s on 16 vCPUs (AMD EPYC).", "a search for a fragment's poses among spectators with the learned potential PET-MAD (143 atoms): 438 s on 16 vCPUs (AMD EPYC).", "r²SCAN+rVV10 single point on a slab in our DFT code, with a search for lower electronic states, 2 runs (139 to 143 atoms): 377 to 904 s each on 16 vCPUs (AMD EPYC, Intel Xeon).", "optB88-vdW single point on a slab in our DFT code, with a search for lower electronic states, 2 runs (139 to 143 atoms): 137 to 142 s each on 16 vCPUs (AMD EPYC, Intel Xeon).", "RPBE single point on a slab in our DFT code, with a search for lower electronic states, 2 runs (139 to 143 atoms): 64 to 243 s each on 16 vCPUs (AMD EPYC, Intel Xeon).", "rev-vdW-DF2 force constants of an adsorbate by finite differences in our DFT code (143 atoms): 960 s on 16 vCPUs (Intel Xeon)."]}